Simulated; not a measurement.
{"formula": "Fe7InN2", "space_group": "Fm-3m", "property": "magnetic moments under pressure", "method": {"name": "r²SCAN, from cells of slightly less and more volume with the shape and atoms relaxed, at 0 K", "program": "dft", "known_error": "In our tests of r²SCAN on three strongly magnetic metals, the net moment's fall with pressure was within 12% of the measured one in two of them, but three times too small in YFe₂, and in 29 crystals whose d ln m/d ln V was 1 or more, another meta-GGA found no magnetic order in half, and typically differed by a factor of two in the rest."}, "notes": ["The remaining notes are on the crystal's structure and ground state.", "r²SCAN can give a metal moments that are too large, or that the real one lacks, and can choose the wrong order."], "caution": "Some of these results are doubtful; see the notes after them.", "values": {"log_moment_slope_with_log_volume": null, "hydrostatic_bulk_modulus_GPa": 189}, "structure": {"cell": {"a": 7.696}, "sites": [["Fe", "4a", 0, 0, 0], ["Fe", "24d", 0, 0.25, 0.25], ["In", "4b", 0.5, 0.5, 0.5], ["N", "8c", 0.25, 0.25, 0.25]], "relaxed_in": "r²SCAN", "starting_structure": "a calculated one, made by putting other elements into a structure from the Materials Project or the Crystallography Open Database and relaxing it with the learned potential PET-OMat"}, "ground_state": {"method": "r²SCAN", "program": "dft", "energy_above_hull_meV_per_atom": 80, "magnetic_order": "ferromagnetic"}, "notes_on_the_results": {"notes": ["With 2% less and more volume (steps of 0.02 in ln V), and the shape and atoms relaxed, in the same magnetic order, the pressure changes by +3.75 and −3.80 GPa, which is a bulk modulus of 189 GPa.", "The integral of the spin density's size, which is 1.94 μB per atom, changes by −1.40% when squeezed and by +0.76% when stretched. Those make no single slope, as where the spin state changes. The squeezed side alone gives a d ln m/d ln V of 0.70 and the stretched side 0.38, and neither counts as a result."]}, "run_times": {"this_property": ["r²SCAN relaxation in a fixed cell, 3 runs (10 atoms, 9×9×9 k-mesh, spin-polarised, 1 step): 6 to 8 s each on 16 vCPUs (Intel Xeon), summing to 20 s."]}}